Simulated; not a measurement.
{"formula": "YCoP", "space_group": "I4_1md", "property": "optical response and colour of a metal", "method": {"name": "r²SCAN", "program": "dft", "known_error": "In our tests on 21 metals, its reflectance near 633 nm missed the measured one by 4 percentage points in the median, but by 19 to 28 in copper, TiN and AuAl₂, and in an earlier test by 38 in VN."}, "notes": ["The spectrum is that of independent particles, without local fields or spin–orbit coupling. The free electrons' damping isn't calculated, but taken as 0.1 eV. The transitions between bands are smeared by 0.1 eV, and their lifetimes, which would smooth peaks and dips, are left out.", "A reflectance is a flat surface's at normal incidence, and the colour is that of its mirror reflection in daylight. They and ε are means over polarisations. The film is free-standing and has that mean ε, and the sunlight is AM1.5G. The sphere is far smaller than the wavelength, and a value for a range is a mean over photon energy. The dip is the lowest clear local minimum from 390 to 750 nm, and its place is only rough.", "These are the figures of the magnetic order that is given, and can change much with that order. The plasma energy and colour can be far off if the moments are false.", "The lowest plasmon is taken as the first energy at which ε₁ rises through zero with an ε₂ under 2, or under 5 if that zero is sharp. The strongest peak of energy loss can lie far higher. Over 8 eV ε₁ often grazes zero, so the plasmon can be many eV wide, and another zero could have counted. Its energy hasn't been tested against measurement.", "The remaining notes are on the crystal's structure and ground state.", "r²SCAN puts the magnetic metals Cr, Fe and Co too low in energy beside many of their compounds, so one that has been made can seem unstable, most of all where that element is among its competing phases.", "r²SCAN can give a metal moments that are too large, or that the real one lacks, and can choose the wrong order."], "caution": "The crystal's structure or ground state is in some doubt; see the notes after the results.", "structure": {"cell": {"a": 3.898, "c": 13.225}, "sites": [["Y", "4a", 0, 0, 0], ["Co", "4a", 0, 0, 0.4124], ["P", "4a", 0, 0, 0.5811]], "relaxed_in": "r²SCAN", "starting_structure": "a calculated one from the Alexandria database"}, "values": {"unscreened_plasma_energy_of_free_electrons_eV": 3.16, "least_unscreened_plasma_energy_over_polarisations_eV": 3.03, "polarisation_of_plasmon_and_onset": "none, as they are those of the mean ε", "lowest_plasmon_eV": 17.03, "interband_onset_eV": null, "reflectance_percent": {"450 nm": 33, "550 nm": 52, "633 nm": 58, "650 nm": 59}, "permittivity_at_633_nm": {"ε1": -6.2, "ε2": 14}, "dip_in_reflectance": {"wavelength_nm": 400, "reflectance_percent": 23}, "interband_ε2": {"0.5 eV": 36, "0.75 eV": 36, "1 eV": 30, "1.25 eV": 32, "1.5 eV": 24, "2 eV": 13, "3 eV": 4.5, "5 eV": 8.5}, "plasmonic_quality_−ε1/ε2_at_633_nm": 0.45, "colour_CIELAB": {"L*": 77, "a*": -3, "b*": 20, "C*": 20}, "sunlight_absorbed_by_an_opaque_piece_percent": 46, "daylight_through_a_10_nm_film_percent": 39, "width_of_hyperbolic_range_eV": 0.0, "absorption_of_a_small_sphere_in_water_um2_per_um3": {"400 to 700 nm": 28, "700 to 1350 nm": 5.3}, "mean_interband_ε2_from_800_to_2500_nm": 32}, "ground_state": {"method": "r²SCAN", "program": "dft", "energy_above_hull_meV_per_atom": 163, "magnetic_order": "ferromagnetic", "kind_of_order_is_decided_in_this_method": false}, "notes_on_the_results": {"notes": ["The free electrons' plasma energy is 3.16 eV (3.2 across c and 3.0 along c). The mean ε₁ first rises through zero at 0.63 eV, but with an ε₂ of 37 that is too damped to count as a plasmon. The lowest zero that is sharp, or has little loss, is the plasmon at 17.03 eV.", "Up to 8 eV, the mean ε₂ of the transitions between bands has a local peak of 9.3 at 5.2 eV. It is already over 1 at 0.3 eV, the lowest energy that is looked at, so no onset is given. A clear window, in which it stays under 1 just above the plasmon, is looked for only where the plasmon lies under 5 eV.", "At 633 nm, depending on the polarisation, it reflects 56% across c and 63% along c, a contrast of 7 points.", "Between 0.5 and 5 eV, a small sphere of it in water absorbs with its most prominent peak at 2.64 eV, where its cross-section for each volume is 42 μm² per μm³ and ε is −1.3 + 5.4i. The sphere's plasmon needs ε₁ near −3.5 and a small ε₂.", "From 0.82 eV to 1.33 eV, ε₁ is negative for one polarisation and positive for another, and that is the widest of several such stretches. But to count as hyperbolic it has to be larger in size than ε₂ in both, and no such range is 0.05 eV wide. Within that stretch it comes nearest at 0.92 eV, where ε is 7.4 + 24i across c and −6.8 + 47i along c.", "The remaining notes are on the crystal's structure and ground state.", "The magnetic order is undecided, since the lowest states are too close to rank with confidence."]}, "run_times": {"this_property": ["r²SCAN single point with independent-particle optics (6 atoms, 1,152 k-points, 87 bands, k·p interpolation between the k-points, spin-polarised): 2.7 min on 4 vCPUs (AMD EPYC)."]}}